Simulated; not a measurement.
{"formula": "BaAs2O6", "space_group": "C2/c", "property": "point defect", "of": {"defect": "interstitial H"}, "method": {"name": "r²SCAN supercell at one k-point, searched from several starting structures in PBEsol, corrected for its size, and set against HSE06's band edges", "program": "VASP 6.6.1, with our DFT code for the band edges and the permittivity, and pydefect 0.10.1 for the correction", "known_error": "This sort of defect wasn't checked systematically, but donors' levels deeper than 0.1 eV were 0.4 eV from measured ones on average, and anion vacancies' 0.6 eV; formation energies were 0.5 eV off for Schottky and Frenkel pairs, nearly all in halides, and a like calculation of neutral oxygen vacancies was 0.8 eV off."}, "notes": ["Charges from +1 to −1 were calculated, in a supercell of 72 atoms whose images lie 9.8 Å apart. There, at one mean-value k-point, away from Γ, VASP relaxed eleven defect structures with PBEsol, and then, with r²SCAN, the best at each charge that the defect held. A relaxation stops, often at its first step in the second functional, once it is predicted to gain under 4 meV more in the first or 8 meV in the second, and that gain is counted. One that runs out of steps may have up to 50 meV left. The size correction (after Kumagai and Oba) uses a static permittivity of 9.1 to 10.0 by axis.", "Only its likeliest places were calculated, so a lower one may have been missed. Only the nearest neighbours are listed, so longer bonds may be left out. HSE06 often makes so wide a gap too narrow, by a few tenths of an eV or, in the widest, by over 2 eV, so levels may lie further from one edge or both than is given, and one just inside the true gap may be missed. The edges' error also passes into the formation energies of charged states, and of those with a shallow or localised carrier.", "The remaining notes are on the crystal's structure and ground state.", "A real form can lie above another if it is made at high pressure or temperature. DFT can also misrank two forms, as r²SCAN puts rutile above anatase, and hcp Co above bcc.", "The gap in r²SCAN is typically 20 to 30% too narrow, by our tests."], "values": {"host_band_gap_eV": 5.0, "stable_charges": [1, -1], "transition_levels": [{"charges": "+1/-1", "above_valence_band_eV": 3.39, "below_conduction_band_eV": 1.61}], "formation_energy_with_fermi_level_at_valence_band_top_eV": {"+1": -2.15, "0": 1.59, "-1": 4.63}, "formation_energy_with_fermi_level_in_mid_gap_eV": 0.35, "growth_for_these_energies": {"favours_the_defect": "most", "chemical_potentials_from_elements_at_0_K_eV": {"H": -0.91}, "in_equilibrium_with": ["solid As₂O₃ from the Materials Project", "solid BaH₆As₄O₁₄ from OQMD", "solid BaHAsO₄ from the Materials Project"]}, "capture_of_a_carrier": {"charge_before": -1, "captures": "hole", "zero_phonon_line_eV": 3.03, "relaxation_energy_eV": 1.4, "mean_phonon_energy_meV": 53, "huang_rhys_factor": 26.6, "classical_barrier_to_nonradiative_capture_eV": 0.48, "emission_peak_if_radiative_eV": 1.64, "emission_width_at_300_K_eV": 0.73}}, "structure": {"cell": {"a": 7.358, "b": 17.848, "c": 4.991, "beta": 128.47}, "sites": [["Ba", "4e", 0, 0.1442, 0.25], ["As", "4e", 0, 0.5344, 0.25], ["As", "4e", 0, 0.6878, 0.25], ["O", "8f", 0.1443, 0.2678, 0.6459], ["O", "8f", 0.1776, 0.4695, 0.6059], ["O", "8f", 0.1834, 0.3844, 0.0374]], "relaxed_in": "r²SCAN", "starting_structure": "a calculated one from the Materials Project"}, "ground_state": {"method": "r²SCAN", "program": "our DFT code", "energy_above_hull_meV_per_atom": 10, "magnetic_order": "none"}, "notes_on_the_results": {"notes": ["Aligned by the mean electrostatic potential, HSE06's valence-band top lies 0.79 eV below r²SCAN's, and its conduction-band bottom 0.42 eV above r²SCAN's, whose gap is 3.80 eV with the supercell's settings. Unless it is said below, a deep level stays put while those edges move, so its depth changes by that edge's shift.", "The level (+1/−1) takes more than one electron at once (negative U), and there the charge 0 lies 0.35 eV higher.", "At a charge of +1, it has 1 O at 1.04 Å. At a charge of −1, it has 1 O at 1.00 Å, and one O atom has moved 1.0 Å towards it.", "From H₂ gas at 1000 K and 1 bar, whatever else that would form, H⁺ costs −2.35 eV with the Fermi level at the valence-band top.", "At a charge of −1 the defect can capture a hole from the valence-band top, which frees 3.03 eV. The atoms then move, by 4.9 amu^½ Å in mass-weighted distance, and give 1.40 eV to phonons, so the emission peaks at 1.64 eV. Of that relaxation, 0.28 eV is the correction for the cell's size, mostly for the ions' polarisation beyond it. The motion and its forces are only those within the cell. By the forces that set off that motion, the phonons' mean energy is 53 meV, and so the Huang–Rhys factor is 27. That makes the band 0.64 eV wide at half its height in the cold, and 0.73 eV at 300 K. The two states' parabolas cross 0.48 eV up, which is the classical barrier to capture without light. Any error in HSE06's gap passes into these energies. This capture is at the level (0/−1), 3.03 eV above the valence-band top and 1.97 eV below the conduction-band bottom. That isn't among the levels above, since the state at a charge of 0 misses being stable by 0.35 eV where it comes nearest. In that state, with one unpaired electron and 70% of the atoms' spin on one As and two O, it has 1 O at 1.00 Å, and one O atom has moved 0.8 Å towards it. Stiff modes rule the phonons' mean energy, so the Huang–Rhys factor is a lower bound. The hole is taken from its band's edge, though by this method it first traps itself in this crystal, by 0.88 eV, which would lower the zero-phonon line by as much. In our tests in GaN, this method's emission peaks were 0.15 to 0.9 eV too low.", "In r²SCAN the lowest state at a charge of −1 came from the proton's own structure, and lies 0.65 eV below the best from the other starting structures. From +1 to that state the H stays bonded to O, and one As–O bond lengthens from 1.69 to 2.09 Å.", "H is bonded at −1 as it is at +1, so it isn't a hydride there, and the two electrons are on the host.", "H₂ and O₂ are taken as no richer than at 1000 K and 1 bar, and all else is at 0 K. Steam and hydrogen's other gaseous compounds are counted only as solids at 0 K, so in a crystal that hydrogen reduces easily the true formation energy is higher. With the Fermi level less than 2.15 eV above the valence-band top, or less than 0.37 eV below the conduction-band bottom, its energy is below zero, so it would form until it had pushed the Fermi level back.", "The remaining notes are on the crystal's structure and ground state.", "The crystal lies 10 meV per atom above another structure of this formula, one built by analogy with a form of SrAs₂O₆, in space group P6_3/mcm."]}, "run_times": {"this_property": ["Our DFT code, r²SCAN single point (18 atoms, 36 k-points): 9 s on 4 vCPUs (AMD EPYC).", "Our DFT code, HSE06 single point (18 atoms, 24 k-points): 38 s on 16 vCPUs (AMD EPYC).", "Our DFT code, r²SCAN single point with band energies (18 atoms, 72 k-points, bands at 4 k-points): 16 s on 4 vCPUs (AMD EPYC).", "Our DFT code, r²SCAN DFPT Γ-point phonons, permittivity and Born charges with their ground state (18 atoms, 36 k-points, further k-points of its own for the field's response): 40 s on 16 vCPUs (AMD EPYC).", "pydefect, finite-size charge corrections, 13 runs: 2 to 4 s each on 4 vCPUs, summing to 29 s.", "Its runs, timed or not, include those on the perfect crystal, and any on an element, but not those behind its hull of competing phases."]}}